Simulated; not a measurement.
{"formula": "Co2Al9", "space_group": "P2_1/c", "property": "dilute substitutional solute", "of": {"solute": "Mn"}, "method": {"name": "r²SCAN supercell, relaxed in a fixed cell and corrected for its strain", "program": "dft", "known_error": "In pure non-magnetic metals, plain r²SCAN missed 22 measured heats of solution by 0.13 eV on average and up to 0.5, 32 changes of volume by 0.6 Å³ and up to 3.8, with transition metals' the worst, and 18 bindings with a vacancy by 0.07 eV and up to 0.2, and all three heats at saturation were 0.3 to 0.7 eV too high; no compound was checked."}, "notes": ["One atom of Mn took the place of one of Co or Al in a supercell of 88 atoms that repeats every 11.8 Å, and the atoms were relaxed in the fixed cell. Each of six unlike sites was calculated.", "An element's sites are numbered in the order in which the structure lists them."], "structure": {"cell": {"a": 6.144, "b": 6.234, "c": 8.473, "beta": 95.11}, "sites": [["Co", "4e", 0.2636, 0.1179, 0.8335], ["Al", "2a", 0, 0, 0], ["Al", "4e", 0.0874, 0.71, 0.2296], ["Al", "4e", 0.216, 0.1141, 0.5435], ["Al", "4e", 0.3905, 0.6915, 0.4972], ["Al", "4e", 0.4068, 0.0362, 0.267]], "relaxed_in": "r²SCAN", "starting_structure": "a calculated one from the Materials Project"}, "values": {"replaces": "Co", "heat_of_solution_from_its_element_eV": -0.22, "chemical_potential_of_the_replaced_atom_for_that_heat_from_its_element_eV": -1.56, "heat_of_solution_at_saturation_eV": 0.71, "change_of_volume_Å3_per_solute_atom": 3.6}, "ground_state": {"method": "r²SCAN", "program": "dft", "energy_above_hull_meV_per_atom": 0, "magnetic_order": "none"}, "notes_on_the_results": {"notes": ["Its heat of solution on Co is −0.22 eV, counted from antiferromagnetic δ-Mn (space group Im-3m, lower in r²SCAN than its usual form), so dissolving it gives off heat. That is for the growth of the host that favours the solute most, with a chemical potential, counted from the element at 0 K, of −1.56 eV for Co, in equilibrium with elemental Al. The heat would be 0.10 eV on Al1, 0.18 eV on Al4, 0.30 eV on Al3, 0.33 eV on Al2 and 0.38 eV on Al5, in the growth that favours each. So those differences needn't be site preferences. The Mn prefers the site of Co to that of Al1 by 0.38 eV where the host is grown poorest in Co, and the site of Co to that of Al1 by 0.04 eV where it is poorest in Al. At saturation the heat on Co is 0.71 eV, with chemical potentials, counted from the elements at 0 K, of −0.93 eV for Mn and −1.56 eV for Co, in equilibrium with elemental Al and solid Mn₃Al₁₀ from the Materials Project. The higher the heat at saturation, the less dissolves.", "With the Mn on Co, relaxing moves the nearest atoms: 9 Al by under 0.01 Å on average. The Mn stays on the site, and as nearest neighbours has 9 Al at 2.36 to 2.49 Å. By the cell's stress and the host's bulk modulus, each atom of Mn would swell the crystal by 3.6 Å³, or 25% of a mean atom's volume. The Mn has next to no moment.", "On Al1 the Mn would change the volume by −0.6 Å³, has a moment of 3.41 μB, and has 2 Co at 2.45 Å and 8 Al at 2.64 to 2.72 Å. On Al4 it would change the volume by −0.8 Å³, has a moment of 3.54 μB, and has 2 Co at 2.54 to 2.58 Å and 10 Al at 2.64 to 2.86 Å. On Al3 it would change the volume by −0.2 Å³, has a moment of 3.65 μB, and has 2 Co at 2.55 Å and 9 Al at 2.67 to 3.03 Å. On Al2 it would change the volume by −0.1 Å³, has a moment of 3.64 μB, and has 2 Co at 2.50 Å and 8 Al at 2.67 to 2.98 Å.", "No site between the atoms was calculated. Each cell was relaxed again after the Mn had been pushed 0.3 Å off its place, so that no symmetry could hold it. That gained no more than 0.02 eV. A lower form may still have been missed. Zero-point motion and the entropy of vibrations are left out."]}, "run_times": {"this_property": ["Choice of a supercell: 2 s on 16 vCPUs (AMD EPYC).", "r²SCAN single point, 15 runs: from 18 s (22 atoms, 500 k-points) to 8.0 min (88 atoms, 5×5×5 k-mesh, spin-polarised) on 16 vCPUs (AMD EPYC), summing to 48 min.", "r²SCAN relaxation in a fixed cell, 24 runs (88 atoms, 16 k-points): from 36 s (4 steps) to 2.9 min (spin-polarised, 4 steps) on 16 vCPUs (AMD EPYC), summing to 36 min.", "Together these used 22 vCPU-hours.", "Its runs, timed or not, include those on the perfect crystal, but not any shared ones behind its elements' energies and its competing phases."]}}